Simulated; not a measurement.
{"formula": "YMgPdPt", "space_group": "F-43m", "property": "orbital make-up of the electronic states", "method": {"name": "r²SCAN, with Löwdin's projections of the states", "program": "our DFT code", "known_error": "In our tests on 61 crystals, our DFT code and VASP agreed within 0.05 eV on a centre and 1 point on a share nine times in ten, but another choice of orbitals often changes a share by 10 to 60% of itself, and typically moves a centre by 0.1 eV, or by 0.3 for an early metal's d and 0.7 for a metal's p."}, "notes": ["Our DFT code projects the states on free atoms' orbitals, made orthogonal by Löwdin's method, and our own script averages over energy, so counts and shares are approximate.", "A shell's centre is the mean energy of the middle 80% of its filled states, over all its element's atoms, and its marks are the means around their 10% and 90% points. Its count includes its share of the bonds, so a formally empty shell has one too.", "Energies are from the Fermi level, and states are counted down to −12 eV, or −17 for Y 4d. A shell may have gaps between its marks, so its centre is a mean and needn't be a level. Weight in a distant band can pull a mark far out, and the centre too.", "Densities of states are of both spins, and are converged to about 5%, except beside narrow peaks and in dips. Those at the Fermi level are averaged over about 0.1 eV, so beside a steep edge they take in its tail.", "The d shell of Y is wide enough to take in part of the neighbours' states, so its weight in the filled states and at the Fermi level can be too high.", "These states are calculated without spin–orbit coupling, which would split Pt 5d."], "caution": "Some of these results are doubtful; see the notes after them.", "structure": {"cell": {"a": 6.695}, "sites": [["Y", "4a", 0, 0, 0], ["Mg", "4b", 0.5, 0.5, 0.5], ["Pd", "4c", 0.25, 0.25, 0.25], ["Pt", "4d", 0.75, 0.75, 0.75]], "relaxed_in": "r²SCAN", "starting_structure": "a calculated one from the Alexandria database"}, "values": {"filled_shells": {"Y 4d": {"electrons_per_atom": 2.2, "centre_eV": -3.03, "lower_mark_eV": -4.9, "upper_mark_eV": -0.4}, "Pd 4d": {"electrons_per_atom": 9.4, "centre_eV": -3.21, "lower_mark_eV": -4.4, "upper_mark_eV": -2.1}, "Pt 5d": {"electrons_per_atom": 9.2, "centre_eV": -3.4, "lower_mark_eV": -4.4, "upper_mark_eV": -2.3}}, "states_at_the_fermi_level_per_eV_per_atom": 0.51, "mean_states_per_eV_per_atom_in_ranges_from_the_fermi_level": {"−1.5 to 0 eV": 0.36, "−0.3 to 0 eV": 0.43, "0 to 0.3 eV": 0.56, "0 to 1.5 eV": 0.51}, "shares_at_the_fermi_level_percent": {"Y 4d": 40, "Pt 5d": 12, "Pd 4d": 8, "the rest": 41}, "states_at_the_fermi_level_per_eV_per_atom_of_its_element": {"Y 4d": 0.82, "Pd 4d": 0.15, "Pt 5d": 0.24}}, "ground_state": {"method": "r²SCAN", "program": "our DFT code", "energy_above_hull_meV_per_atom": 82, "magnetic_order": "none"}, "notes_on_the_results": {"notes": ["Within 1.5 eV of the Fermi level the density of states, per eV and atom and averaged over about 0.1 eV, is highest (0.57) at +0.10 eV. Within 1.5 eV of the Fermi level it is lowest (0.27) at −0.85 eV.", "The rest of the states lies in shells that aren't named, such as most elements' outer s, or in no orbital, as between the atoms. At the Fermi level it is so large that the named shells are a poor description. Most metals' empty p shells aren't projected on, so their neighbours' counts and shares take in part of that weight."]}, "run_times": {"this_property": ["Our DFT code, r²SCAN single point with density of states (4 atoms, 9×9×9 k-mesh, 17×17×17 k-mesh for the density of states): 33 s on 4 vCPUs (Intel Xeon)."]}}